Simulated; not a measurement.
{"formula": "Na2O2", "space_group": "P-62m", "property": "surface energy and band edges", "of": {"face": "(1 0 -1 0)", "termination": "Na, with 2 O at 0.17 Å, Na at 0.35 Å and Na2O2 at 1.95 Å beneath it as cut"}, "method": {"name": "r²SCAN on a slab, with HSE06 for the band edges that are marked so", "program": "dft", "known_error": "In our tests on ten faces, ionisation energies were on average 0.4 eV off in HSE06 and 0.8 in r²SCAN, and up to 1.1 and 1.7 too low (MgO), and seven faces' affinities 0.3 and 0.4 eV off on average, and up to 0.9 and 1.2; the surface energy is untested."}, "notes": ["The band edges are the crystal's own, and leave out the face's states in the gap.", "The cut breaks 29.3 Na–O (2.29 to 2.44 Å) bonds per nm², for the two new faces together.", "The slab is bare and stoichiometric. A learned potential (PET-OMat) chose its cut and starting positions, from which r²SCAN relaxed it, with its middle held. A reconstruction may have been missed.", "The remaining notes are on the crystal's structure and ground state.", "The gap in r²SCAN is typically 20 to 30% too narrow, by our tests."], "structure": {"cell": {"a": 6.156, "c": 4.435}, "sites": [["Na", "3f", 0.2999, 0, 0], ["Na", "3g", 0.6343, 0, 0.5], ["O", "2e", 0, 0, 0.3289], ["O", "4h", "1/3", "2/3", 0.1732]], "relaxed_in": "r²SCAN", "starting_structure": "a measured one from the Crystallography Open Database", "slab": {"atoms": 36, "thickness_A": 16.0, "surface_cell": {"a": 4.43, "b": 6.16, "gamma": 90.0}}}, "values": {"surface_energy_J_per_m2": 0.89, "ionisation_energy_eV": 3.77, "electron_affinity_eV": 1.28, "ionisation_energy_hse06_eV": 4.61, "electron_affinity_hse06_eV": 0.66, "gap_at_face_eV": 1.56, "filled_surface_states_above_valence_top_eV": 0.93, "tensile_surface_stress_averaged_over_directions_N_per_m": -0.7, "outer_atoms_move_out_from_slab_middle_A": {"Na": -0.09}}, "ground_state": {"method": "r²SCAN", "program": "dft", "energy_above_hull_meV_per_atom": 0, "magnetic_order": "none"}, "run_times": {"this_property": ["The learned potential PET-OMat, first guess at the structure, which DFT may not use (12 atoms): 10 s on 4 vCPUs (AMD EPYC).", "The learned potential PET-OMat, screening and relaxations of candidate slabs, 3 runs (at most 128 atoms): from 67 s (1 face) to 9.3 min (12 faces) on 16 vCPUs (AMD EPYC), summing to 13 min.", "r²SCAN single point, 8 runs: from 21 s (72 atoms, 6 k-points, cell with vacuum) to 1.7 min (60 atoms, 72 k-points, cell with vacuum) on 16 vCPUs (AMD EPYC), summing to 6.0 min.", "r²SCAN single point, 9 runs: from 8 s (12 atoms, 80 k-points) to 2.2 min (12 atoms, 1,440 k-points) on 4 vCPUs (AMD EPYC), summing to 5.0 min.", "r²SCAN relaxation in a fixed cell, 6 runs (cell with vacuum): from 8 s (24 atoms, 12 k-points, 5 steps) to 85 s (120 atoms, 8 k-points, 5 steps) on 16 vCPUs (AMD EPYC), summing to 3.3 min.", "r²SCAN single point with band energies, 3 runs (cell with vacuum): from 32 s (36 atoms, 20 k-points, bands at 26 k-points) to 2.1 min (120 atoms, 15 k-points, bands at 14 k-points) on 16 vCPUs, summing to 3.6 min.", "r²SCAN single point with band energies (12 atoms, 80 k-points, bands at 1 k-point): 6 s on 4 vCPUs (AMD EPYC).", "HSE06 single point with band energies (12 atoms, 80 k-points, bands at 1 k-point): 11 s on 16 vCPUs (AMD EPYC).", "HSE06 single point, 3 runs (6 k-points, cell with vacuum): from 21 s (24 atoms) to 2.7 min (72 atoms) on 16 vCPUs (AMD EPYC), summing to 4.0 min.", "Together these used 8.4 vCPU-hours.", "These runs were for 4 cuts of its faces together."]}}